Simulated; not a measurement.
{"material": "amorphous SiO₂/largely crystalline HfO₂ with an oxide layer of 50% La and 50% Sc", "family": "dipole layers between amorphous silica and largely crystalline hafnia", "design": {"dopant": "La", "codopant": "Sc", "share": 50}, "added_cations_1e14_per_cm2": {"La": 3.63, "Sc": 3.63}, "method": "Learned potentials made this structure. NEP89 quenched the two films, and PET-MAD relaxed them, and then, with every mass set to 25 u, melted the middle of the stack at 5000 K, held it at 3200 K for 4.5 ps, cooled it to 1400 K in 9 ps and then to 100 K, and relaxed it. r²SCAN at 500 eV (PAW, Γ point, dipole correction) then relaxed it for up to 12 steps, towards 0.12 eV/Å. Atoms tagged 0 stayed where the potentials put them, and those tagged 2 moved as one body. The undoped stacks' and crystalline oxides' values were calculated beforehand in the DFT code, with the same PAW files. A threshold shift is the vacuum step of a blank, which is the same stack with a layer of HfO₂, less this stack's.", "check_against_measurements": "This method missed its check: for six elements, differences between mean shifts were 0.32 V off, where 0.25 was allowed and predicting no change gives 0.44. That supports a large change's direction, and not its size. The other quantities are unchecked. Measured with Sc alone, in other stacks: −0.05 V for a whole film of its oxide, with fixed charge taken out (Adachi et al., ECS Transactions 11(4), 157, 2007).", "limits": "There is no silicon channel, gate metal or fixed charge, and the layer was put at the interface by hand. The potentials have no explicit long-range electrostatics. PET-MAD's energies favour large dipoles more than r²SCAN's do, so it probably exaggerates differences between layers. The slab's free faces can set its gap. The melt's height is fixed by an assumed volume for each oxide, which the added thickness mostly repeats.", "note": "This is one small glass. Its step scatters from glass to glass by 0.6 to 1.2 V, depending on the layer, so only the mean of many is a prediction. A state's shares are as the DFT code divides it among the atoms, and another division would give other shares.", "zero_of_the_shifts": "The blank only adds HfO₂ to HfO₂, which should shift nothing, yet its vacuum step lies 0.26 ± 0.05 V from that of the stack with no layer, for an unknown cause. So the zero of these shifts is unsure by about that much, and those from the blank were mostly more negative than the measured ones.", "threshold_shift_of_all_cells_V": {"mean": -0.437, "standard_error": 0.065, "cells": 128, "mean_from_the_stack_with_no_layer": -0.172}, "r2SCAN": {"vacuum_step_hafnia_less_silica_eV": -0.3, "slab_gap_eV": 4.018, "highest_filled_state_shares": {"O": 0.94, "Si": 0.0, "Hf": 0.03, "Sc": 0.01, "La": 0.02}, "lowest_empty_state_shares": {"O": 0.38, "Si": 0.0, "Hf": 0.49, "Sc": 0.04, "La": 0.09}, "threshold_shift_V": -0.468, "largest_force_left_eV_per_angstrom": 0.084, "dopants": {"La": {"effective_coordination_number": 5.2, "oxygen_bond_angstrom": 2.415, "share_of_its_oxygens_on_Si": 0.21, "share_of_its_oxygens_on_Hf": 0.79}, "Sc": {"effective_coordination_number": 4.77, "oxygen_bond_angstrom": 2.067, "share_of_its_oxygens_on_Si": 0.35, "share_of_its_oxygens_on_Hf": 0.7}}, "Si_O_Si_bridges": 44, "oxygens_on_one_Si": 8, "O_O_bonds": 0}, "structure_from_the_learned_potentials": {"cell_angstrom": [10.5, 10.5, 29.0], "elements": "O Si Si O O Si Si O O Si O O O O O O Si Si O O O O O Si O O O O O Si O O Si Si Si O O O O O Si O Si O O Si O Si O O O O O O Si Si Si O Si O Si O O O O O Si Si Si O O O O O Hf O O O O O Hf O Hf O Hf O O O O Hf O O O O O Hf O Hf Hf O Hf O O Hf Hf O O O O Hf O O Hf O O Hf Hf O Hf Hf O Hf Hf O O O Hf O O O O Hf O Hf O O Hf Hf O O O O O O O Sc Sc La O O O O O Sc O La O O Sc La La O O O", "tags": "10001001011011011111001100001111101001110010110010011001110010110010011122221221212122121122222112222121121211221221121211111121211221122211111111111111111111111111", "positions_angstrom": [[1.684, 5.663, 12.354], [0.858, 0.258, 6.576], [0.683, 7.931, 6.228], [0.767, 7.976, 7.859], [7.327, 1.395, 13.603], [5.648, 7.048, 6.483], [1.409, 3.101, 6.641], [2.639, 4.011, 10.597], [6.904, 7.275, 5.431], [4.946, 1.339, 10.274], [4.829, 1.101, 14.127], [8.52, 2.298, 8.104], [3.915, 2.215, 9.363], [6.732, 9.348, 9.55], [2.857, 6.079, 7.948], [0.165, 2.503, 12.792], [6.776, 9.052, 11.175], [3.212, 1.412, 14.35], [2.446, 1.206, 12.941], [2.238, 8.434, 9.648], [10.346, 3.455, 6.383], [1.143, 9.414, 5.694], [2.799, 0.25, 15.411], [9.927, 9.175, 11.495], [4.306, 6.373, 5.827], [8.108, 4.556, 6.882], [7.948, 8.412, 7.515], [8.141, 2.042, 5.631], [0.18, 10.438, 12.15], [7.608, 2.598, 9.441], [9.564, 5.371, 11.729], [5.772, 7.829, 11.385], [5.8, 5.195, 13.266], [8.178, 8.204, 5.895], [5.926, 1.138, 12.886], [1.36, 10.481, 8.099], [1.685, 6.778, 5.7], [1.49, 1.664, 10.563], [8.337, 8.986, 11.662], [4.294, 10.382, 10.336], [8.206, 0.493, 6.184], [6.148, 6.028, 7.631], [3.066, 5.23, 11.559], [6.993, 0.261, 7.279], [0.144, 7.781, 11.931], [1.032, 1.364, 12.126], [1.627, 2.932, 8.228], [8.802, 3.104, 6.707], [10.147, 9.365, 9.88], [5.395, 8.51, 7.212], [6.852, 3.969, 9.133], [8.399, 3.265, 10.76], [3.4, 6.482, 10.511], [9.749, 0.4, 6.698], [2.838, 5.842, 6.354], [2.391, 2.683, 9.67], [8.182, 4.934, 10.944], [7.009, 5.181, 12.084], [6.639, 9.308, 7.948], [1.596, 1.596, 6.008], [0.408, 6.247, 11.497], [2.412, 4.269, 6.068], [6.116, 10.178, 12.173], [6.505, 1.466, 9.698], [9.667, 7.594, 5.705], [8.064, 9.692, 5.19], [2.28, 6.775, 9.322], [0.899, 9.18, 8.95], [7.376, 5.182, 8.2], [8.219, 5.816, 9.513], [2.817, 2.686, 15.257], [0.878, 6.178, 9.914], [4.622, 6.486, 21.999], [4.291, 8.235, 23.81], [3.143, 9.985, 23.384], [7.1, 4.736, 23.764], [6.01, 4.817, 20.048], [9.544, 8.238, 23.807], [7.143, 9.989, 21.804], [2.88, 6.806, 15.528], [0.479, 1.236, 22.278], [7.551, 2.547, 16.1], [5.736, 4.735, 22.286], [10.241, 3.572, 15.831], [3.146, 2.985, 23.382], [1.848, 4.741, 23.76], [8.324, 1.411, 19.046], [7.149, 6.48, 21.802], [0.463, 4.527, 20.184], [7.867, 9.926, 19.55], [4.619, 2.986, 21.991], [4.617, 9.988, 22.0], [9.87, 6.489, 21.994], [1.847, 1.236, 23.75], [9.544, 4.741, 23.81], [9.337, 2.482, 17.299], [3.089, 8.752, 19.482], [8.399, 6.486, 23.387], [5.734, 1.238, 22.289], [9.542, 1.231, 23.806], [8.397, 2.987, 23.392], [5.642, 8.392, 20.231], [1.894, 2.99, 21.798], [7.109, 2.881, 19.609], [1.702, 3.07, 19.688], [7.149, 2.986, 21.806], [0.706, 2.359, 17.982], [9.87, 2.99, 22.002], [9.692, 9.662, 18.762], [4.755, 6.903, 16.198], [9.863, 9.986, 21.989], [7.102, 8.235, 23.756], [10.047, 9.325, 16.609], [1.894, 9.983, 21.797], [1.898, 6.485, 21.798], [4.412, 4.436, 18.511], [6.369, 6.772, 19.411], [4.288, 1.24, 23.81], [2.565, 6.787, 19.722], [3.146, 6.485, 23.385], [8.112, 5.121, 15.249], [1.317, 9.933, 19.466], [6.524, 4.221, 16.088], [3.066, 0.831, 18.966], [8.483, 3.997, 18.532], [8.119, 8.908, 15.631], [0.484, 4.74, 22.283], [0.71, 8.846, 15.086], [1.85, 8.238, 23.754], [0.753, 1.255, 20.257], [6.399, 9.963, 18.217], [8.397, 9.985, 23.386], [7.1, 1.24, 23.765], [2.656, 8.756, 14.86], [2.885, 3.302, 17.95], [4.29, 4.731, 23.805], [0.483, 8.239, 22.279], [5.732, 8.237, 22.286], [8.047, 7.782, 19.427], [1.333, 10.049, 17.465], [5.873, 1.218, 20.207], [0.761, 7.996, 20.153], [4.51, 4.806, 16.471], [6.667, 6.33, 17.273], [9.257, 0.675, 16.369], [4.649, 10.141, 19.473], [3.949, 8.653, 11.264], [9.826, 6.238, 19.022], [9.709, 7.256, 16.962], [5.192, 2.05, 11.746], [4.421, 6.568, 18.483], [3.11, 8.704, 12.992], [5.886, 3.156, 18.019], [8.11, 6.96, 15.918], [1.591, 6.104, 18.181], [1.814, 4.671, 16.094], [3.158, 4.723, 20.058], [5.779, 6.371, 14.442], [2.313, 1.342, 17.134], [8.849, 3.185, 13.898], [6.79, 0.184, 15.894], [4.33, 5.104, 12.527], [4.633, 8.816, 15.858], [6.036, 3.849, 14.144]]}, "structure_after_r2SCAN": {"cell_angstrom": [10.5, 10.5, 29.0], "elements": "O Si Si O O Si Si O O Si O O O O O O Si Si O O O O O Si O O O O O Si O O Si Si Si O O O O O Si O Si O O Si O Si O O O O O O Si Si Si O Si O Si O O O O O Si Si Si O O O O O Hf O O O O O Hf O Hf O Hf O O O O Hf O O O O O Hf O Hf Hf O Hf O O Hf Hf O O O O Hf O O Hf O O Hf Hf O Hf Hf O Hf Hf O O O Hf O O O O Hf O Hf O O Hf Hf O O O O O O O Sc Sc La O O O O O Sc O La O O Sc La La O O O", "tags": "10001001011011011111001100001111101001110010110010011001110010110010011122221221212122121122222112222121121211221221121211111121211221122211111111111111111111111111", "positions_angstrom": [[1.69, 5.558, 12.292], [0.858, 0.258, 6.576], [0.683, 7.931, 6.228], [0.767, 7.976, 7.859], [7.431, 1.01, 13.073], [5.648, 7.048, 6.483], [1.409, 3.101, 6.641], [2.636, 3.889, 10.562], [6.904, 7.275, 5.431], [4.927, 1.175, 10.065], [4.956, 0.718, 13.969], [8.52, 2.298, 8.104], [3.911, 2.13, 9.233], [6.877, 9.36, 9.524], [2.857, 6.079, 7.948], [0.54, 2.427, 12.75], [6.837, 8.813, 11.055], [3.316, 0.889, 14.056], [2.617, 0.736, 12.61], [2.212, 8.392, 9.66], [10.346, 3.455, 6.383], [1.143, 9.414, 5.694], [2.879, -0.325, 15.018], [9.921, 9.09, 11.464], [4.306, 6.373, 5.827], [8.108, 4.556, 6.882], [7.948, 8.412, 7.515], [8.141, 2.042, 5.631], [0.124, 10.389, 12.118], [7.593, 2.573, 9.411], [9.582, 5.275, 11.687], [5.888, 7.54, 11.048], [5.834, 4.866, 13.102], [8.178, 8.204, 5.895], [5.928, 0.815, 12.646], [1.36, 10.481, 8.099], [1.685, 6.778, 5.7], [1.516, 1.505, 10.428], [8.339, 8.859, 11.669], [4.372, 10.191, 9.956], [8.206, 0.493, 6.184], [6.148, 6.028, 7.631], [3.069, 5.127, 11.491], [6.993, 0.261, 7.279], [0.153, 7.698, 11.837], [1.165, 1.184, 12.003], [1.627, 2.932, 8.228], [8.802, 3.104, 6.707], [10.126, 9.348, 9.855], [5.395, 8.51, 7.212], [6.852, 3.969, 9.133], [8.455, 3.178, 10.7], [3.395, 6.385, 10.456], [9.749, 0.4, 6.698], [2.838, 5.842, 6.354], [2.407, 2.592, 9.614], [8.219, 4.854, 10.869], [7.008, 5.027, 11.938], [6.639, 9.308, 7.948], [1.596, 1.596, 6.008], [0.419, 6.161, 11.447], [2.412, 4.269, 6.068], [5.91, 9.779, 12.028], [6.497, 1.441, 9.594], [9.667, 7.594, 5.705], [8.064, 9.692, 5.19], [2.256, 6.743, 9.312], [0.899, 9.18, 8.95], [7.376, 5.182, 8.2], [8.285, 5.777, 9.468], [2.837, 2.114, 14.945], [0.87, 6.096, 9.861], [4.586, 5.706, 21.529], [4.256, 7.456, 23.34], [3.108, 9.206, 22.914], [7.065, 3.956, 23.293], [5.978, 4.01, 19.621], [9.51, 7.459, 23.337], [7.108, 9.21, 21.334], [2.944, 6.197, 15.189], [0.444, 0.457, 21.807], [7.61, 1.932, 15.651], [5.701, 3.956, 21.815], [10.248, 3.02, 15.572], [3.111, 2.206, 22.911], [1.813, 3.962, 23.29], [8.334, 0.688, 18.611], [7.114, 5.7, 21.332], [0.42, 3.769, 19.701], [7.93, 9.163, 19.14], [4.584, 2.206, 21.52], [4.582, 9.209, 21.529], [9.835, 5.71, 21.524], [1.812, 0.457, 23.28], [9.509, 3.962, 23.34], [9.351, 1.801, 16.921], [3.092, 7.991, 19.03], [8.364, 5.707, 22.917], [5.699, 0.459, 21.818], [9.507, 0.452, 23.335], [8.362, 2.208, 22.922], [5.649, 7.636, 19.761], [1.858, 2.21, 21.327], [7.064, 2.102, 19.171], [1.682, 2.32, 19.253], [7.114, 2.207, 21.335], [0.698, 1.558, 17.578], [9.834, 2.211, 21.531], [9.728, 8.938, 18.29], [4.725, 6.313, 16.046], [9.828, 9.207, 21.519], [7.068, 7.456, 23.285], [10.055, 8.654, 16.14], [1.858, 9.204, 21.326], [1.863, 5.706, 21.327], [4.393, 3.679, 18.109], [6.432, 5.996, 19.076], [4.253, 0.461, 23.339], [2.551, 6.031, 19.304], [3.111, 5.706, 22.915], [8.149, 4.525, 14.908], [1.327, 9.171, 18.997], [6.583, 3.606, 15.806], [3.075, 0.07, 18.538], [8.392, 3.3, 18.077], [8.148, 8.323, 15.112], [0.449, 3.961, 21.812], [0.726, 8.215, 14.616], [1.815, 7.459, 23.284], [0.746, 0.474, 19.801], [6.521, 9.2, 17.77], [8.362, 9.206, 22.916], [7.065, 0.461, 23.294], [2.674, 8.17, 14.639], [2.877, 2.558, 17.544], [4.255, 3.952, 23.334], [0.448, 7.46, 21.809], [5.697, 7.458, 21.815], [8.104, 7.035, 19.096], [1.403, 9.269, 16.98], [5.854, 0.441, 19.729], [0.752, 7.218, 19.672], [4.568, 4.179, 16.119], [6.725, 5.648, 16.973], [9.286, 0.027, 15.939], [4.663, 9.35, 18.957], [4.103, 8.519, 11.118], [9.826, 5.498, 18.464], [9.661, 6.626, 16.464], [5.096, 1.733, 11.601], [4.438, 5.824, 18.161], [3.267, 8.262, 12.811], [5.848, 2.372, 17.568], [7.989, 6.387, 15.464], [1.621, 5.363, 17.717], [1.819, 4.076, 15.634], [3.129, 3.976, 19.644], [5.916, 5.988, 14.309], [2.325, 0.658, 16.747], [8.921, 2.734, 13.57], [6.863, -0.425, 15.554], [4.339, 4.906, 12.423], [4.559, 8.234, 15.819], [6.041, 3.435, 13.826]]}, "run_times": ["melt and quench of 2 cells with the learned potential PET-MAD, 64 runs (164 atoms): 2,180 to 5,998 s each on 4 vCPUs (AMD EPYC, Intel Xeon).", "r²SCAN relaxation, 128 runs (164 atoms): 141 to 934 s each on 16 vCPUs (AMD EPYC, Intel Xeon).", "HSE06 single point, 4 runs (164 atoms): 595 to 769 s each on 16 vCPUs (AMD EPYC, Intel Xeon)."]}